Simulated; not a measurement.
{"formula": "La3FeBr3", "space_group": "P2_1/m", "property": "relaxed structure and formation energy", "method": {"name": "r²SCAN+rVV10", "program": "dft"}, "notes": ["A learned potential took the relaxation's first steps, and DFT finished it. No distortion of lower symmetry was looked for, except any that an order of spins or orbitals brings, so the crystal may be unstable against one.", "The hull is built from a list of measured and predicted phases of these elements, in the same method. Most of those were relaxed by a learned potential and then loosely by DFT, which in a few left the potential's cell as it was.", "In our tests the cohesive energies of 22 transition metals missed by 0.4 eV per atom on average, and a compound carries its elements' errors in proportion.", "A label such as La1 counts that element's sites, in the structure's order.", "Its gap is called direct or indirect in the zone of the magnetic cell, which is twice as large as the crystal's primitive cell and folds its bands.", "Without a U, the gap in r²SCAN+rVV10 of a compound with moments on an open d shell can be several times too narrow.", "r²SCAN+rVV10 can choose the wrong magnetic order, or give one to a crystal that really has none.", "r²SCAN puts the magnetic metals Cr, Fe and Co too low in energy beside many of their compounds, so this crystal's energy above the hull may be too high."], "caution": "Some of these results are doubtful; see the notes after them.", "structure": {"cell": {"a": 9.076, "b": 4.233, "c": 11.525, "beta": 94.38}, "sites": [["La", "2e", 0.098, 0.25, 0.3958], ["La", "2e", 0.1276, 0.25, 0.8411], ["La", "2e", 0.6569, 0.25, 0.3577], ["Fe", "2e", 0.1302, 0.25, 0.6527], ["Br", "2e", 0.1246, 0.25, 0.1225], ["Br", "2e", 0.6202, 0.25, 0.6279], ["Br", "2e", 0.6285, 0.25, 0.0991]], "relaxed_in": "r²SCAN+rVV10", "before_relaxation": {"source": "a calculated one from the Alexandria database", "space_group": "P2_1/m", "cell": {"a": 9.264, "b": 4.242, "c": 11.749, "beta": 93.87}, "sites": [["La", "2e", 0.0967, 0.25, 0.3947], ["La", "2e", 0.1251, 0.25, 0.8367], ["La", "2e", 0.666, 0.25, 0.3664], ["Fe", "2e", 0.1237, 0.25, 0.645], ["Br", "2e", 0.1172, 0.25, 0.1223], ["Br", "2e", 0.6139, 0.25, 0.6273], ["Br", "2e", 0.6358, 0.25, 0.1107]]}}, "values": {"formation_energy_eV_per_atom": -1.312, "energy_above_hull_meV_per_atom": 63, "cohesive_energy_eV_per_atom": 4.46, "band_gap_eV": 0.19, "gap_is_direct": false, "least_direct_gap_eV": 0.26, "density_g_per_cm3": 5.36, "volume_Å3_per_atom": 31.53, "magnetic_order": "antiferromagnetic", "kind_of_order_is_decided_in_this_method": true, "net_moment_μB_per_formula_unit": 0.0, "dimensions_of_bonding": 3, "is_polar": false, "nearest_neighbours_Å": {"La–Fe": 2.17, "La–Br": 2.97}, "neighbours": {"La1": "3 Fe (1 at 2.95 and 2 at 2.98 Å), 3 Br (1 at 3.18 and 2 at 3.35 Å) and 2 La at 3.75 Å", "La2": "1 Fe at 2.17 Å and 5 Br (2 at 3.10, 2 at 3.17 and 1 at 3.25 Å)", "La3": "2 Fe at 2.88 Å and 4 Br (1 at 2.97, 1 at 3.16 and 2 at 3.30 Å)", "Fe": "6 La (1 at 2.17 and 5 at 2.88 to 2.98 Å) [octahedron, uneven bonds, angles 78 to 97°]", "Br1": "4 La (2 at 3.17, 1 at 3.18 and 1 at 3.25 Å)", "Br2": "5 La (1 at 3.16, 2 at 3.30 and 2 at 3.35 Å)", "Br3": "3 La (1 at 2.97 and 2 at 3.10 Å)"}, "lowest_mixture_of_other_formulas": [{"formula": "LaBr", "space_group": "P6_3/mmc", "share_of_atoms": 0.857, "formation_energy_eV_per_atom": -1.605, "structure_is_by_analogy": true}, {"formula": "Fe", "share_of_atoms": 0.143}], "energy_above_that_mixture_meV_per_atom": 63}, "notes_on_the_results": {"notes": ["Through its 3 Br, La1 shares an edge with 1 La, and corners with 9 La (La–Br–La 76 to 178°). Through its 5 Br, La2 shares edges with 4 La, and corners with 5 La (La–Br–La 76 to 176°). Through its 4 Br, La3 shares edges with 3 La, and corners with 8 La (La–Br–La 77 to 178°). That count leaves out Fe.", "The formation energy is relative to double hcp La, ferromagnetic bcc Fe and solid Br₂.", "Another structure of this formula, one built by analogy with a form of La₃NiBr₃, in space group I2_12_12_1, lies 17 meV per atom above the crystal.", "In its magnetic order, a distortion shifts atoms by up to 0.02 Å, which is averaged out in the structure that is given."], "on_the_method": {"known_error": "On compounds with a large volume per atom in our tests, it missed measured formation enthalpies by 0.06 eV per atom and volumes by 1.7% on average. Its competing phases and elements may have used any of our builds. Put on one zero, their energies agreed within 0.13 meV per atom in nine of ten, but about one magnetic run in fifty ended in another state."}}, "run_times": {"relaxation_and_ground_state": ["The learned potential PET-OMat, first guess at the structure, which DFT may not use (14 atoms): 11 s on 4 vCPUs (Intel Xeon).", "r²SCAN+rVV10 single point, 16 runs: from 17 s (14 atoms, 84 k-points, light settings) to 4.3 min (14 atoms, 72 k-points, spin-polarised, light settings) on 4 vCPUs, summing to 23 min.", "r²SCAN+rVV10 single point, 9 runs (spin-polarised): from 9 s (14 atoms, 24 k-points) to 1.7 min (28 atoms, 48 k-points) on 16 vCPUs, summing to 5.1 min.", "r²SCAN+rVV10 relaxation, 4 runs: from 4 s (14 atoms, 48 k-points, 7 steps) to 9 s (28 atoms, 24 k-points, spin-polarised, 10 steps) on one H100 GPU, summing to 30 s.", "r²SCAN+rVV10 relaxation, 5 runs: from 22 s (14 atoms, 96 k-points, 5 steps) to 2.0 min (14 atoms, 96 k-points, spin-polarised, 10 steps) on 16 vCPUs, summing to 5.3 min.", "r²SCAN+rVV10 relaxation (14 atoms, 48 k-points, 6 steps): 83 s on 4 vCPUs (Intel Xeon Platinum 8223CL).", "r²SCAN+rVV10 single point with band energies, 2 runs (28 atoms, 48 k-points, spin-polarised): 6 s (bands at 15 k-points) and 9 s (bands at 115 k-points) on one H100 GPU.", "r²SCAN+rVV10 single point with band energies (28 atoms, 48 k-points, bands at 54 k-points, spin-polarised): 1.9 min on 16 vCPUs (AMD EPYC).", "Together these used 4.9 vCPU-hours and 45 s of an H100."]}}